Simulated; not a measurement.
{"series": "Guests put into the same voids of amorphous Ti₃₅Al₁₅N₅₀, in which only the guest changes", "guest": "Na", "host": "amorphous Ti₃₅Al₁₅N₅₀", "what": "One extra Na atom, put in turn into each cell's roomiest void and the roomiest that lies 4.5 Å or more from that, and the lowest way that was found out of the place in which it comes to rest. That can be the site of a host atom, which it has pushed away. These are single hops, often uphill or with neighbours moving too, and not a path across the film.", "method": "Plane-wave PAW DFT in our DFT code, in neutral cells at the host's own lattice, with a Gaussian smearing of 0.1 eV and no vibrational terms. r²SCAN relaxed the atoms to about 0.025 eV/Å, and ran climbing-image elastic bands to 0.06, at the one k-point (¼, ¼, ¼) and without the program's default test that a top has only one unstable direction. Its energies are single points with a search for lower electronic states, on a shifted 2×2×2 mesh, with a smooth cutoff centred on 510 eV, and are extrapolated to no smearing. PBEsol and RPBE have the same structures, scaled to the host's volume in that functional, with no relaxation or search of their own, so a very low barrier can come out negative. They start from r²SCAN's state, or for a foreign guest from V to Ni afresh, with a moment on it.", "search": "The learned potential PET-MAD-S 1.6 let the guest fall, up to six times, to any lower state that it found within 2 Å or behind a barrier under 0.3 eV. It then pulled it in up to 16 directions until it rested in a well 2 Å or more away, and relaxed up to six of those paths. r²SCAN ran up to four of the lowest. From r²SCAN's start, another learned potential then made bands to up to 32 points around the guest, and r²SCAN ran up to three of the lowest. Where r²SCAN met a lower start, both searches proposed again from there, for up to six rounds in all. r²SCAN's lowest band from the last start that moves the guest 1.8 Å or more is given, with any that ends in a well preferred. In 1 of the voids a like guest's result pointed to a much lower path or site, so its path, or its whole structure with this guest in its place, was tried too, with more rounds from any lower start. ", "definitions": "The solution energy is the cell's with the guest, less the host's and that of an atom of the guest's element. Where the host relaxed to a lower state once the guest was taken out, that state is the reference (host_settled_by_eV). The barrier is the path's top over its start, and the top over the element is the sum of those two. Any settling of the glass along the path counts in its top and end. An element's reference is its crystal, relaxed in each functional: body-centred cubic Na. A rate is (kT/h) exp(−barrier/kT), with that prefactor assumed, for a guest that is already at the start. It ignores the hop back, and so is no rate of diffusion. Neighbours lie within 0.45 Å of the sum of the two covalent radii. Charges and volumes are Bader's, and are null where the program warned of unstable basins at or beside the guest, and for Be, whose charges proved erratic. Moments are Hirshfeld's, and in a host that is otherwise no magnet a small one on the cell alone may be an artefact. atoms_near lists those within 3.6 Å of the guest, by their x, y and z from it in Å. band is at the one k-point, and gives each image's distance of the guest from its start in Å, and its energy in eV. Of the other bands, an unfinished one was usually stopped as too high, so its top is no saddle, and one to no well ends under 0.05 eV below its top. band's_warnings are the program's own codes. estimated_change_at_a_relaxed_volume_eV comes from the pressures and the bulk modulus, and isn't included in any value.", "lab_check": "This missed its check. It rests on three loose measurements of Cu's activation energy, with a mark of 25% on average. The last probably includes the energy of solution, and our mean top over the element is 58% under it. We found no value that we could use for amorphous Ta–N, Ta–Si–N, Ti–Si–N, W–N or a carbide. In 32 scored cases in metallic glasses the same barrier was on average 53% off, and too low in all. So these single hops' barriers and rates shouldn't be taken for those of long-range diffusion. No solution energy was checked.", "known_errors": "Sites differ, so in nitrides and carbides a case's mean solution energy has a standard error of about 0.24 eV (34% of its typical size), and its mean barrier one of 0.23 eV (18%). In other hosts those are 0.16 eV (26%) and 0.18 eV (16%). A missed path leaves a barrier too high, and a missed site leaves a solution energy too high and usually its barrier too low. A settling of the glass that no run exposed counts as binding, and leaves a solution energy too low. The later rounds of the search lowered the first round's top by over 0.1 eV in 161 of 791 voids. In 5% of hops the motion across the top is chiefly the host's, so the barrier of the guest's own step may differ. In 15 cases, a search twice as hard from another seed moved 90 solution energies by a mean of 0.24 eV (31% of their mean size): 22 down and 14 up by over 0.1 eV, and at worst by 2.0. It moved 88 barriers by a mean of 0.29 eV (22% of their mean size): 22 down and 24 up by over 0.1 eV, and at worst by 2.5. It moved those 15 cases' mean barriers by a mean of 0.16 eV (12% of their mean size). Going from the one k-point to the mesh moved 1309 barriers of voids and vacancies by a mean of 0.05 eV (5% of their mean size), and a 3×3×3 mesh then moved 16 voids' barriers by a mean of 0.02 eV (1% of their mean size). VASP's r²SCAN, on the same structures, differed from 23 barriers by a mean of 0.005 eV (0.5% of their mean size). The test of a top's order left 13 voids' barriers unchanged, 12 of them in metallic glasses. Three more, in trial cells of nitrides, gave no comparison, as the repeat found a lower start. No larger cell was tried.", "the_host": {"cells": "3 periodic cells with no surface, chosen from four or five for a low energy and no strong Bragg peak, though so small a cell can be partly ordered or demixed. Learned potentials quenched them from the melt (NEP89, under 1 GPa, at about 400 K/ps; PET-MAD-S 1.6 at about 200 K/ps), with springs to keep hot anions from pairing. The learned PET-MAD-S 1.6 annealed each briefly and kept whichever of 430 or more local disturbances, swaps of unlike atoms among them, lowered it, and r²SCAN relaxed it to about zero stress. Such a glass can still settle further, and a deposited film can be more porous, less pure or crystalline.", "atoms_in_a_cell": {"Al": 18, "N": 60, "Ti": 42}, "in_r²SCAN_without_spin": {"density_g_cm3": 4.16, "one_cell's_rough_bulk_modulus_GPa": 170, "states_at_the_Fermi_level_per_eV_and_atom": 0.29, "mean_Bader_charges_e": {"Al": 2.34, "N": -1.94, "Ti": 1.77}}}, "over_the_voids": {"solution_energy_eV": {"count": 6, "mean": {"PBEsol": 0.37, "RPBE": 0.71}, "r²SCAN's_range": [1.86], "r²SCAN's_standard_error": 0.32, "methods'_agreement_beyond_0.05_eV": {"on_each_member's_sign": {"agree": 3, "disagree": 2, "too_close_to_tell": 1}, "on_each_pair's_order": {"agree": 14, "disagree": 0, "too_close_to_tell": 1}}}, "barrier_eV": {"count": 6, "mean": {"PBEsol": 1.52, "RPBE": 1.5}, "r²SCAN's_range": [1.17, 2.24], "r²SCAN's_standard_error": 0.15, "methods'_agreement_beyond_0.05_eV": {"on_each_member's_sign": {"agree": 6, "disagree": 0}, "on_each_pair's_order": {"agree": 11, "disagree": 4}}}, "top_over_the_element_eV": {"count": 6, "mean": {"r²SCAN": 2.13, "PBEsol": 1.88, "RPBE": 2.22}, "r²SCAN's_range": [3.03], "r²SCAN's_standard_error": 0.29, "methods'_agreement_beyond_0.05_eV": {"on_each_member's_sign": {"agree": 6, "disagree": 0}, "on_each_pair's_order": {"agree": 13, "disagree": 2}}}}, "voids": [{"cell": 1, "doubts": ["Some of these results are doubtful; see the notes after them."], "barrier_eV": {"PBEsol": 1.29, "RPBE": 1.31}, "end_over_start_eV": {"PBEsol": 0.76, "RPBE": 1.03}, "log10_of_the_hop's_rate_per_s": {"100 °C": {"r²SCAN": -6.3, "PBEsol": -4.5, "RPBE": -4.8, "spread": 1.8}, "400 °C": {"r²SCAN": 2.5, "PBEsol": 3.5, "RPBE": 3.3, "spread": 1.0}}, "host_settled_by_eV": {"r²SCAN": 0.36}, "in_r²SCAN": {"start's_distance_from_the_void_Å": 0.3, "at_the_start": {"neighbours": {"Al": {"count": 2, "shortest_Å": 3.19, "mean_Å": 3.24}, "N": {"count": 5, "shortest_Å": 2.3, "mean_Å": 2.45}, "Ti": {"count": 8, "shortest_Å": 2.81, "mean_Å": 3.11}}, "charge_e": 0.82, "volume_Å³": 7.5, "moment_μB": 0.0}, "host_atoms_displaced_over_1_Å_at_the_start": {"Al": 1, "Ti": 1}, "rise_in_the_cell's_pressure_on_insertion_GPa": 0.75, "estimated_change_at_a_relaxed_volume_eV": {"solution_energy": 0.04, "barrier": 0.01}, "at_the_top": {"neighbours": {"Al": {"count": 5, "shortest_Å": 2.5, "mean_Å": 2.8}, "N": {"count": 5, "shortest_Å": 2.22, "mean_Å": 2.44}, "Ti": {"count": 3, "shortest_Å": 2.48, "mean_Å": 3.26}}, "charge_e": 0.82, "volume_Å³": 7.4, "moment_μB": 0.0}, "moving_most_across_the_top": "the guest", "at_the_end": {"neighbours": {"Al": {"count": 5, "shortest_Å": 2.57, "mean_Å": 2.85}, "N": {"count": 5, "shortest_Å": 2.18, "mean_Å": 2.36}, "Ti": {"count": 4, "shortest_Å": 2.66, "mean_Å": 3.06}}, "charge_e": 0.81, "volume_Å³": 7.3, "moment_μB": 0.0}, "jump_Å": 4.36, "neighbours_left_behind": 13, "other_atoms_that_moved_over_1_Å": ["Al 1.2", "N 1.1"], "band": [[0.0, 0.0], [0.1, 0.5], [0.7, 0.17], [1.6, 0.78], [2.7, 1.24], [3.4, 1.49], [4.4, 1.17]], "other_bands'_tops_eV": ["2.93", "2.02 (unfinished)", "2.11 (unfinished)", "3.65 (unfinished)", "5.04 (unfinished)"], "moved_with_spin": false, "rise_in_the_cell's_pressure_from_start_to_top_GPa": 0.33}, "notes_on_the_results": {"doubts": ["The host settled by 0.4 eV around this guest, so its cell is no longer quite the one that other guests met."]}}, {"cell": 1, "solution_energy_eV": {"r²SCAN": 0.22, "PBEsol": 0.27}, "barrier_eV": {"r²SCAN": 2.24, "PBEsol": 2.12, "RPBE": 2.24}, "top_over_the_element_eV": {"r²SCAN": 2.47, "PBEsol": 2.39, "RPBE": 2.67}, "end_over_start_eV": {"r²SCAN": 1.04, "PBEsol": 0.88}, "log10_of_the_hop's_rate_per_s": {"100 °C": {"r²SCAN": -17.4, "PBEsol": -15.8, "RPBE": -17.4, "spread": 1.6}, "400 °C": {"r²SCAN": -3.7, "PBEsol": -2.7, "RPBE": -3.6, "spread": 1.0}}, "in_r²SCAN": {"start's_distance_from_the_void_Å": 0.7, "at_the_start": {"neighbours": {"Al": {"count": 4, "shortest_Å": 2.63, "mean_Å": 2.95}, "N": {"count": 4, "shortest_Å": 2.21, "mean_Å": 2.35}, "Ti": {"count": 4, "shortest_Å": 2.61, "mean_Å": 3.1}}, "charge_e": 0.81, "volume_Å³": 7.6, "moment_μB": 0.0, "cell's_moment_μB": 0.7}, "host_atoms_displaced_over_1_Å_at_the_start": {}, "rise_in_the_cell's_pressure_on_insertion_GPa": 1.59, "estimated_change_at_a_relaxed_volume_eV": {"solution_energy": -0.1, "barrier": 0.11}, "at_the_top": {"neighbours": {"Al": {"count": 3, "shortest_Å": 2.46, "mean_Å": 2.83}, "N": {"count": 4, "shortest_Å": 2.36, "mean_Å": 2.47}, "Ti": {"count": 5, "shortest_Å": 2.43, "mean_Å": 2.81}}, "charge_e": 0.76, "volume_Å³": 7.2, "moment_μB": 0.0}, "moving_most_across_the_top": "N, 6.7 Å from the guest", "at_the_end": {"neighbours": {"Al": {"count": 1, "shortest_Å": 2.85, "mean_Å": 2.85}, "N": {"count": 3, "shortest_Å": 2.33, "mean_Å": 2.49}, "Ti": {"count": 9, "shortest_Å": 2.7, "mean_Å": 3.17}}, "charge_e": 0.77, "volume_Å³": 8.3, "moment_μB": 0.0, "cell's_moment_μB": 1.0}, "jump_Å": 4.52, "neighbours_left_behind": 10, "other_atoms_that_moved_over_1_Å": ["Al 2.3", "N 1.3", "Ti 1.2"], "band": [[0.0, 0.0], [0.0, 0.59], [0.3, 0.54], [1.3, 1.55], [2.0, 2.19], [2.2, 2.31], [2.5, 2.28], [2.9, 2.21], [3.4, 1.67], [3.9, 1.23], [4.5, 1.02]], "other_bands'_tops_eV": ["2.58", "2.78", "3.06 (unfinished)", "6.01 (unfinished)"], "moved_with_spin": false, "rise_in_the_cell's_pressure_from_start_to_top_GPa": -1.71}}, {"cell": 2, "solution_energy_eV": {"r²SCAN": 0.82, "PBEsol": 0.74, "RPBE": 1.11}, "barrier_eV": {"r²SCAN": 1.83, "PBEsol": 1.85, "RPBE": 1.4}, "top_over_the_element_eV": {"r²SCAN": 2.64, "PBEsol": 2.59, "RPBE": 2.51}, "end_over_start_eV": {"r²SCAN": 0.39, "PBEsol": 0.45, "RPBE": 0.35}, "log10_of_the_hop's_rate_per_s": {"100 °C": {"r²SCAN": -11.8, "PBEsol": -12.1, "RPBE": -6.0, "spread": 6.1}, "400 °C": {"r²SCAN": -0.5, "PBEsol": -0.7, "RPBE": 2.7, "spread": 3.4}}, "in_r²SCAN": {"start's_distance_from_the_void_Å": 0.3, "at_the_start": {"neighbours": {"Al": {"count": 3, "shortest_Å": 2.63, "mean_Å": 2.69}, "N": {"count": 7, "shortest_Å": 2.29, "mean_Å": 2.46}, "Ti": {"count": 6, "shortest_Å": 2.7, "mean_Å": 2.93}}, "charge_e": 0.81, "volume_Å³": 6.5, "moment_μB": 0.0, "cell's_moment_μB": 1.9}, "host_atoms_displaced_over_1_Å_at_the_start": {}, "rise_in_the_cell's_pressure_on_insertion_GPa": 0.9, "estimated_change_at_a_relaxed_volume_eV": {"solution_energy": -0.02, "barrier": -0.17}, "at_the_top": {"neighbours": {"Al": {"count": 1, "shortest_Å": 2.49, "mean_Å": 2.49}, "N": {"count": 4, "shortest_Å": 2.08, "mean_Å": 2.22}, "Ti": {"count": 6, "shortest_Å": 2.72, "mean_Å": 3.16}}, "charge_e": 0.82, "volume_Å³": 7.3, "moment_μB": 0.0, "cell's_moment_μB": 1.8}, "moving_most_across_the_top": "the guest", "at_the_end": {"neighbours": {"Al": {"count": 4, "shortest_Å": 2.53, "mean_Å": 2.62}, "N": {"count": 6, "shortest_Å": 2.11, "mean_Å": 2.41}, "Ti": {"count": 6, "shortest_Å": 2.71, "mean_Å": 3.21}}, "charge_e": 0.8, "volume_Å³": 6.6, "moment_μB": 0.0, "cell's_moment_μB": 2.4}, "jump_Å": 4.46, "neighbours_left_behind": 13, "other_atoms_that_moved_over_1_Å": [], "band": [[0.0, 0.0], [0.2, 1.08], [0.6, 1.74], [1.3, 1.79], [2.1, 1.84], [2.7, 1.63], [3.3, 1.26], [3.6, 1.29], [3.9, 1.46], [4.1, 1.04], [4.5, 0.39]], "other_bands'_tops_eV": ["3.28", "3.39 (to no well)", "2.94 (unfinished)", "3.11 (unfinished)"], "proposed_paths_that_gave_no_band": 1, "moved_with_spin": false, "rise_in_the_cell's_pressure_from_start_to_top_GPa": 1.86}}, {"cell": 2, "solution_energy_eV": {"r²SCAN": 1.86, "PBEsol": 1.73, "RPBE": 2.04}, "barrier_eV": {"r²SCAN": 1.17, "PBEsol": 1.0, "RPBE": 0.88}, "top_over_the_element_eV": {"r²SCAN": 3.03, "PBEsol": 2.74, "RPBE": 2.93}, "end_over_start_eV": {"r²SCAN": 0.46, "RPBE": 0.29}, "log10_of_the_hop's_rate_per_s": {"100 °C": {"r²SCAN": -2.9, "PBEsol": -0.6, "RPBE": 0.9, "spread": 3.8}, "400 °C": {"r²SCAN": 4.4, "PBEsol": 5.7, "RPBE": 6.5, "spread": 2.1}}, "host_settled_by_eV": {"r²SCAN": 0.27}, "in_r²SCAN": {"start's_distance_from_the_void_Å": 0.1, "at_the_start": {"neighbours": {"Al": {"count": 6, "shortest_Å": 2.42, "mean_Å": 2.67}, "N": {"count": 7, "shortest_Å": 2.26, "mean_Å": 2.47}, "Ti": {"count": 3, "shortest_Å": 2.76, "mean_Å": 3.31}}, "charge_e": 0.8, "volume_Å³": 6.5, "moment_μB": 0.0, "cell's_moment_μB": 1.9}, "host_atoms_displaced_over_1_Å_at_the_start": {"N": 1}, "rise_in_the_cell's_pressure_on_insertion_GPa": 1.13, "estimated_change_at_a_relaxed_volume_eV": {"solution_energy": -0.03, "barrier": -0.08}, "at_the_top": {"neighbours": {"Al": {"count": 2, "shortest_Å": 2.31, "mean_Å": 2.66}, "N": {"count": 5, "shortest_Å": 2.14, "mean_Å": 2.38}, "Ti": {"count": 5, "shortest_Å": 2.59, "mean_Å": 3.17}}, "charge_e": 0.82, "volume_Å³": 7.2, "moment_μB": 0.0, "atoms_near": "N -1.11 -1.18 -1.40; N 1.09 1.52 1.24; Al 1.81 -0.12 1.43; N -0.92 1.98 -0.73; N 0.73 -1.64 1.73; Ti -0.92 0.59 -2.35; N 2.59 -0.84 -0.17; N -2.73 0.16 0.75; Ti -2.36 -1.68 0.01; Al -2.21 1.92 0.73; N 1.35 1.06 -2.73; Ti 0.20 3.30 0.39; Al 0.16 1.98 2.77; Ti -0.29 -2.99 -1.68; N 1.30 -2.02 -2.47; Al 0.07 -3.27 1.18; Ti 0.49 2.80 -2.19"}, "moving_most_across_the_top": "the guest", "at_the_end": {"neighbours": {"Al": {"count": 2, "shortest_Å": 2.45, "mean_Å": 2.84}, "N": {"count": 6, "shortest_Å": 2.21, "mean_Å": 2.42}, "Ti": {"count": 8, "shortest_Å": 2.53, "mean_Å": 3.24}}, "charge_e": 0.82, "volume_Å³": 7.0, "moment_μB": 0.0, "cell's_moment_μB": 0.6}, "jump_Å": 3.08, "neighbours_left_behind": 10, "other_atoms_that_moved_over_1_Å": ["Al 1.2", "N 1.1"], "band": [[0.0, 0.0], [0.2, 0.41], [0.4, 0.71], [0.8, 0.84], [1.1, 0.84], [1.6, 1.01], [1.8, 1.06], [2.4, 0.87], [2.9, 0.62], [3.0, 0.51], [3.1, 0.38]], "other_bands'_tops_eV": ["1.32", "1.39", "1.39 (unfinished)", "1.47 (unfinished)", "1.77 (unfinished)", "1.87 (unfinished)"], "moved_with_spin": false, "rise_in_the_cell's_pressure_from_start_to_top_GPa": 1.01}}, {"cell": 3, "barrier_eV": {"PBEsol": 1.68, "RPBE": 1.66}, "end_over_start_eV": {"PBEsol": 1.52, "RPBE": 1.37}, "log10_of_the_hop's_rate_per_s": {"100 °C": {"r²SCAN": -10.6, "PBEsol": -9.8, "RPBE": -9.6, "spread": 1.0}, "400 °C": {"r²SCAN": 0.1, "PBEsol": 0.6, "RPBE": 0.7, "spread": 0.6}}, "host_settled_by_eV": {"r²SCAN": 0.07}, "in_r²SCAN": {"start's_distance_from_the_void_Å": 1.5, "at_the_start": {"neighbours": {"Al": {"count": 2, "shortest_Å": 3.07, "mean_Å": 3.11}, "N": {"count": 5, "shortest_Å": 2.27, "mean_Å": 2.48}, "Ti": {"count": 8, "shortest_Å": 2.79, "mean_Å": 3.09}}, "charge_e": 0.82, "volume_Å³": 7.6, "moment_μB": 0.0, "cell's_moment_μB": 2.5}, "host_atoms_displaced_over_1_Å_at_the_start": {"Ti": 1}, "rise_in_the_cell's_pressure_on_insertion_GPa": 0.59, "estimated_change_at_a_relaxed_volume_eV": {"solution_energy": -0.03, "barrier": -0.01}, "at_the_top": {"neighbours": {"Al": {"count": 3, "shortest_Å": 2.63, "mean_Å": 2.84}, "N": {"count": 5, "shortest_Å": 2.19, "mean_Å": 2.38}, "Ti": {"count": 6, "shortest_Å": 2.6, "mean_Å": 2.99}}, "charge_e": 0.81, "volume_Å³": 6.8, "moment_μB": 0.0, "cell's_moment_μB": 0.8}, "moving_most_across_the_top": "Al, 2.6 Å from the guest", "at_the_end": {"neighbours": {"Al": {"count": 4, "shortest_Å": 2.65, "mean_Å": 2.9}, "N": {"count": 5, "shortest_Å": 2.23, "mean_Å": 2.4}, "Ti": {"count": 6, "shortest_Å": 2.82, "mean_Å": 3.06}}, "charge_e": 0.82, "volume_Å³": 7.1, "moment_μB": 0.0, "cell's_moment_μB": 1.6}, "jump_Å": 3.22, "neighbours_left_behind": 10, "other_atoms_that_moved_over_1_Å": ["Al 1.2"], "band": [[0.0, 0.0], [0.1, 0.36], [0.3, 0.4], [1.0, 0.76], [1.9, 1.26], [2.6, 1.51], [2.7, 1.64], [3.0, 1.77], [3.1, 1.6], [3.2, 1.5]], "other_bands'_tops_eV": ["3.99", "1.65 (to no well)", "5.54 (unfinished)", "5.59 (unfinished)"], "moved_with_spin": false, "rise_in_the_cell's_pressure_from_start_to_top_GPa": 0.09}}, {"cell": 3, "took_the_site_of_a_host_atom": "N", "solution_energy_eV": {"r²SCAN": -0.01, "PBEsol": -0.06, "RPBE": 0.38}, "barrier_eV": {"r²SCAN": 1.83, "PBEsol": 1.15, "RPBE": 1.53}, "top_over_the_element_eV": {"r²SCAN": 1.82, "PBEsol": 1.09, "RPBE": 1.91}, "end_over_start_eV": {"r²SCAN": 1.47, "PBEsol": 1.13, "RPBE": 1.31}, "log10_of_the_hop's_rate_per_s": {"100 °C": {"r²SCAN": -11.8, "PBEsol": -2.7, "RPBE": -7.8, "spread": 9.1}, "400 °C": {"r²SCAN": -0.5, "PBEsol": 4.5, "RPBE": 1.7, "spread": 5.0}}, "host_settled_by_eV": {"r²SCAN": 0.07}, "in_r²SCAN": {"start's_distance_from_the_void_Å": 3.0, "at_the_start": {"neighbours": {"Al": {"count": 2, "shortest_Å": 3.03, "mean_Å": 3.05}, "N": {"count": 5, "shortest_Å": 2.25, "mean_Å": 2.48}, "Ti": {"count": 6, "shortest_Å": 2.63, "mean_Å": 2.99}}, "charge_e": 0.83, "volume_Å³": 7.6, "moment_μB": 0.0, "cell's_moment_μB": 0.4}, "host_atoms_displaced_over_1_Å_at_the_start": {"N": 1, "Ti": 2}, "rise_in_the_cell's_pressure_on_insertion_GPa": 0.43, "estimated_change_at_a_relaxed_volume_eV": {"solution_energy": -0.01, "barrier": 0.0}, "at_the_top": {"neighbours": {"Al": {"count": 4, "shortest_Å": 2.59, "mean_Å": 2.85}, "N": {"count": 4, "shortest_Å": 2.13, "mean_Å": 2.48}, "Ti": {"count": 4, "shortest_Å": 2.93, "mean_Å": 3.09}}, "charge_e": 0.82, "volume_Å³": 8.1, "moment_μB": 0.0, "cell's_moment_μB": 0.0}, "moving_most_across_the_top": "the guest", "at_the_end": {"neighbours": {"Al": {"count": 4, "shortest_Å": 2.7, "mean_Å": 2.85}, "N": {"count": 5, "shortest_Å": 2.19, "mean_Å": 2.44}, "Ti": {"count": 6, "shortest_Å": 2.88, "mean_Å": 3.11}}, "charge_e": 0.81, "volume_Å³": 7.4, "moment_μB": 0.0, "cell's_moment_μB": 0.8}, "jump_Å": 3.24, "neighbours_left_behind": 8, "other_atoms_that_moved_over_1_Å": ["Al 1.8"], "band": [[0.0, 0.0], [0.1, 0.31], [0.1, 0.2], [0.1, 0.56], [0.2, 1.01], [0.3, 1.04], [1.4, 1.46], [2.4, 1.76], [3.3, 1.59], [3.2, 1.6], [3.2, 1.43]], "other_bands'_tops_eV": ["1.85", "2.26", "0.96 (to no well)", "2.79 (unfinished)", "2.87 (unfinished)"], "moved_with_spin": false, "rise_in_the_cell's_pressure_from_start_to_top_GPa": 0.11}}], "run_times": ["a search for paths on the learned potential PET-MAD-S 1.6 (121 atoms): 3,301 s on 16 vCPUs (AMD EPYC).", "r²SCAN relaxations and elastic bands in our DFT code, for a guest in a void, 18 runs (121 atoms): 28 to 68 s each on one H100.", "searches for saddles and their ends with a learned potential, and not DFT, 9 runs (121 atoms): 35 to 192 s each on one shared H100.", "a search for paths on the learned potential PET-MAD-S 1.6, 2 runs (121 atoms): 2,472 to 3,209 s each on 4 vCPUs (AMD EPYC, Intel Xeon).", "searches for lower electronic states, and single points in r²SCAN, PBEsol and RPBE, in our DFT code, 11 runs (120 to 121 atoms): 35 to 227 s each on one H100.", "r²SCAN relaxation of an element's crystal in our DFT code (1 atoms): 8 s on 8 vCPUs (AMD EPYC).", "PBEsol relaxation of an element's crystal in our DFT code (1 atoms): 6 s on 8 vCPUs (AMD EPYC).", "RPBE relaxation of an element's crystal in our DFT code (1 atoms): 7 s on 8 vCPUs (AMD EPYC).", "searches for lower electronic states, and single points in r²SCAN, PBEsol and RPBE, in our DFT code, 2 runs (120 atoms): 34 to 71 s each on one H200."]}